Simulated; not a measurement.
{"formula": "Rh5AuGa4", "space_group": "P4/mmm", "property": "optical response and colour of a metal", "method": {"name": "r²SCAN", "program": "our DFT code", "known_error": "In our tests on 21 metals, its reflectance near 633 nm missed the measured one by 4 percentage points in the median, but by 19 to 28 in copper, TiN and AuAl₂, and in an earlier test by 38 in VN."}, "notes": ["The spectrum is that of independent particles, without local fields or spin–orbit coupling. The free electrons' damping isn't calculated, but taken as 0.1 eV. The transitions between bands are smeared by 0.1 eV, and their lifetimes, which would smooth peaks and dips, are left out.", "A reflectance is a flat surface's at normal incidence, and the colour is that of its mirror reflection in daylight. They and ε are means over polarisations. The film is free-standing and has that mean ε, and the sunlight is AM1.5G. The sphere is far smaller than the wavelength, and a value for a range is a mean over photon energy. The dip is the lowest clear local minimum from 390 to 750 nm, and its place is only rough.", "The lowest plasmon is taken as the first energy at which ε₁ rises through zero with an ε₂ under 2, or under 5 if that zero is sharp. The strongest peak of energy loss can lie far higher. Over 8 eV ε₁ often grazes zero, so the plasmon can be many eV wide, and another zero could have counted. Its energy hasn't been tested against measurement."], "values": {"unscreened_plasma_energy_of_free_electrons_eV": 4.28, "least_unscreened_plasma_energy_over_polarisations_eV": 3.57, "polarisation_of_plasmon_and_onset": "across c", "lowest_plasmon_eV": 18.4, "interband_onset_eV": null, "reflectance_percent": {"450 nm": 49, "550 nm": 52, "633 nm": 50, "650 nm": 50}, "permittivity_at_633_nm": {"ε1": 1.7, "ε2": 18}, "dip_in_reflectance": {"wavelength_nm": 610, "reflectance_percent": 50}, "interband_ε2": {"0.5 eV": 42, "0.75 eV": 30, "1 eV": 31, "1.25 eV": 26, "1.5 eV": 22, "2 eV": 18, "3 eV": 13, "5 eV": 4.9}, "colour_CIELAB": {"L*": 77, "a*": -4, "b*": 2, "C*": 5}, "sunlight_absorbed_by_an_opaque_piece_percent": 44, "daylight_through_a_10_nm_film_percent": 24, "width_of_hyperbolic_range_eV": 0.0, "absorption_of_a_small_sphere_in_water_um2_per_um3": {"400 to 700 nm": 16, "700 to 1350 nm": 5.9}, "mean_interband_ε2_from_800_to_2500_nm": 29}, "structure": {"cell": {"a": 2.993, "c": 15.613}, "sites": [["Rh", "1a", 0, 0, 0], ["Rh", "2g", 0, 0, 0.1901], ["Rh", "2g", 0, 0, 0.3784], ["Au", "1d", 0.5, 0.5, 0.5], ["Ga", "2h", 0.5, 0.5, 0.0974], ["Ga", "2h", 0.5, 0.5, 0.293]], "relaxed_in": "r²SCAN", "starting_structure": "a calculated one from the Open Quantum Materials Database"}, "ground_state": {"method": "r²SCAN", "program": "our DFT code", "energy_above_hull_meV_per_atom": 0, "magnetic_order": "none"}, "repeats": [{"of": "a metal's optical spectrum", "report": ["Where the record gives no value, any figure that this repeat has for it isn't a value either.", "Optical spectrum by independent particles, in VASP with r²SCAN, on the structure that r²SCAN relaxed in our DFT code, without local fields or spin–orbit coupling. It takes from our DFT code what the highest bands add to ε₁. The free electrons' damping isn't calculated, but taken as 0.1 eV. VASP smears the transitions by 0.25 eV, against 0.1 in our DFT code, so more of the lowest ones' absorption can show at 0.5 eV.", "The free electrons' plasma energy is 4.28 eV (4.7 across c and 3.2 along c). The plasmon is given for light polarised across c, where the crystal conducts best. That polarisation's ε₁ first rises through zero at 1.57 eV, but with an ε₂ of 23 that is too damped to count as a plasmon. The lowest zero that is sharp, or has little loss, is the plasmon at 19.49 eV.", "The transitions between bands give a mean ε₂ of 51 at 0.5 eV, 29 at 1 eV, 18 at 2 eV, 13 at 3 eV and 5.0 at 5 eV. For light polarised across c, their ε₂ is already over 1 at 0.3 eV, the lowest energy that is looked at, so no onset is given. A clear window, in which it stays under 1 just above the plasmon, is looked for only where the plasmon lies under 5 eV.", "At 633 nm (1.96 eV) the mean ε is 1.2 + 18i, which carries no surface plasmon at this wavelength, so that the quality −ε₁/ε₂ counts as 0, and a flat surface reflects 51%, as a mean over polarisations. By axis it reflects 54% across c and 45% along c, a contrast of 9 points.", "It reflects 49% at 450 nm, 51% at 550 nm and 51% at 650 nm. In daylight that is a lightness L* of 77, with a* = −2 (red is positive and green negative) and b* = 1 (yellow is positive and blue negative), for a chroma of 2.", "An opaque piece absorbs 44% of sunlight (AM1.5G), and a free film 10 nm thick, with its ε averaged over directions, would pass 25% of daylight.", "A sphere of it in water, far smaller than the wavelength, has a cross-section for absorption, in μm² for each μm³, of 16 from 400 to 700 nm and 5.9 from 700 to 1350 nm, as means over photon energy. Between 0.5 and 5 eV its most prominent peak is at 4.58 eV, where it is 57 and ε is 0.28 + 5.7i for the polarisation that absorbs most. The sphere's plasmon needs ε₁ near −3.5 and a small ε₂.", "From 800 to 2500 nm the transitions between bands give a mean ε₂ of 30. Within that range their ε₂ is 51 at 0.5 eV, 33 at 0.75 eV, 29 at 1 eV, 26 at 1.25 eV and 22 at 1.5 eV.", "From 2.16 eV to 3.77 eV, ε₁ is negative for one polarisation and positive for another, and that is the widest of several such stretches. But to count as hyperbolic it has to be larger in size than ε₂ in both, and no such range is 0.05 eV wide. Within that stretch it comes nearest at 2.51 eV, where ε is −3.2 + 16i across c and 3.1 + 16i along c.", "These values are from the mean of the spectra on several k-meshes, whose plasma energies are 4.2, 4.3 and 4.4 eV."]}], "notes_on_the_results": {"notes": ["The free electrons' plasma energy is 4.28 eV (4.6 across c and 3.6 along c). The plasmon is given for light polarised across c, where the crystal conducts best. That polarisation's ε₁ first rises through zero at 1.49 eV, but with an ε₂ of 24 that is too damped to count as a plasmon. The lowest zero that is sharp, or has little loss, is the plasmon at 18.40 eV.", "For light polarised across c, the ε₂ of the transitions between bands is already over 1 at 0.3 eV, the lowest energy that is looked at, so no onset is given. A clear window, in which it stays under 1 just above the plasmon, is looked for only where the plasmon lies under 5 eV.", "At 633 nm, by axis, ε is 1.4 + 21i across c and 2.3 + 12i along c. Depending on the polarisation, it reflects 53% across c and 43% along c, a contrast of 10 points.", "Between 0.5 and 5 eV, a small sphere of it in water absorbs with its most prominent peak at 4.40 eV, where its cross-section for each volume is 57 μm² per μm³ and ε is −0.22 + 6.0i for the polarisation that absorbs most. The sphere's plasmon needs ε₁ near −3.5 and a small ε₂.", "From 2.22 eV to 2.99 eV, ε₁ is negative for one polarisation and positive for another, and that is the widest of several such stretches. But to count as hyperbolic it has to be larger in size than ε₂ in both, and no such range is 0.05 eV wide. Within that stretch it comes nearest at 2.39 eV, where ε is −4.9 + 19i across c and 4.3 + 17i along c."]}, "run_times": {"this_property": ["Our DFT code, r²SCAN single point with independent-particle optics (10 atoms, 400 k-points, 149 bands, k·p interpolation between the k-points): 1.7 min on 4 vCPUs (AMD EPYC)."]}}